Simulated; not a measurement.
{"formula": "Ca2RhCuIn", "space_group": "Imm2", "property": "electric field gradients and quadrupole couplings", "method": {"name": "r²SCAN", "program": "dft", "known_error": "In our tests on 74 crystals, 83 quadrupole couplings of various elements lay typically 10% from the measured ones, and within 25% four times in five, though small ones can be far off."}, "notes": ["The gradients are for atoms at rest. Vzz is the tensor's principal value of largest size. A coupling is the size of eQVzz/h, for the isotope's tabulated quadrupole moment Q (Stone, IAEA, INDC(NDS)-0833, 2021).", "Spin–orbit coupling is left out, which can move the gradients at and beside In. In our tests it moved some heavy elements' by next to nothing, and Bi's in Bi₂Se₃ by over half."], "caution": "Some of these results are doubtful; see the notes after them.", "values": {"sites": {"Ca": {"Vzz_1e21_V_per_m2": -2.4, "asymmetry": 0.92, "isotope": "43Ca", "quadrupole_coupling_size_MHz": 2.37, "highest_NQR_line_MHz": 0.462}, "Rh": {"Vzz_1e21_V_per_m2": -5.69, "asymmetry": 0.88}, "Cu": {"Vzz_1e21_V_per_m2": 5.59, "asymmetry": 0.92, "Vzz_axis": "along b", "isotope": "63Cu", "quadrupole_coupling_size_MHz": 29.7, "highest_NQR_line_MHz": 16.8}, "In": {"Vzz_1e21_V_per_m2": 16.1, "asymmetry": 0.39, "isotope": "115In", "quadrupole_coupling_size_MHz": 300, "highest_NQR_line_MHz": 49.4}}}, "structure": {"cell": {"a": 4.376, "b": 8.879, "c": 5.675}, "sites": [["Ca", "4d", 0, 0.3, 0], ["Rh", "2a", 0, 0, 0.2782], ["Cu", "2a", 0, 0, 0.7299], ["In", "2b", 0, 0.5, 0.5069]], "relaxed_in": "r²SCAN", "starting_structure": "a calculated one from the Open Quantum Materials Database"}, "ground_state": {"method": "r²SCAN", "program": "dft", "energy_above_hull_meV_per_atom": 16, "magnetic_order": "none"}, "notes_on_the_results": {"notes": ["By Löwdin's projections, Cu's d orbitals hold 9.74 electrons, and dxy + dx²−y² − (dxz + dyz)/2 − dz² is −0.04, with z along the axis of Vzz. These counts move charge from anions to cations, so they compare only between sites with like neighbours, and to about 0.03 electron. A positive imbalance makes Vzz more positive, but uneven p orbitals, which aren't counted, often outweigh it.", "At Ca, Rh and In, a coarser mesh of k-points may change the gradient by up to a quarter, or by 0.04 × 10²¹ V/m² where it is small.", "Where the asymmetry is near 1, Vzz's sign and axis say little."]}, "run_times": {"this_property": ["r²SCAN single point with electric field gradients (5 atoms, 3,840 k-points): 26 s on 16 vCPUs (AMD EPYC).", "r²SCAN single point with electric field gradients (5 atoms, 1,944 k-points): 53 s on 4 vCPUs (AMD EPYC).", "r²SCAN single point (5 atoms, 864 k-points): 37 s on 4 vCPUs (AMD EPYC).", "Together these used 13 vCPU-minutes."]}}